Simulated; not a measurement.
{"formula": "MgAg2Zn2", "space_group": "P4/mbm", "property": "orbital make-up of the electronic states", "method": {"name": "r²SCAN, with Löwdin's projections of the states", "program": "our DFT code", "known_error": "In our tests on 61 crystals, our DFT code and VASP agreed within 0.05 eV on a centre and 1 point on a share nine times in ten, but another choice of orbitals often changes a share by 10 to 60% of itself, and typically moves a centre by 0.1 eV, or by 0.3 for an early metal's d and 0.7 for a metal's p."}, "notes": ["Our DFT code projects the states on free atoms' orbitals, made orthogonal by Löwdin's method, and our own script averages over energy, so counts and shares are approximate.", "A shell's centre is the mean energy of the middle 80% of its filled states, over all its element's atoms, and its marks are the means around their 10% and 90% points. Its count includes its share of the bonds, so a formally empty shell has one too.", "In our tests against measurement (in arXiv:1505.05245 and arXiv:2007.11150), r²SCAN put the d states of Zn and Cd 1.6 to 3.2 eV too high.", "Energies are from the Fermi level, and states are counted down to −12 eV, or −17 for Zn 3d. A shell may have gaps between its marks, so its centre is a mean and needn't be a level. Weight in a distant band can pull a mark far out, and the centre too.", "Densities of states are of both spins, and are converged to about 5%, except beside narrow peaks and in dips. Those at the Fermi level are averaged over about 0.1 eV, so beside a steep edge they take in its tail."], "caution": "Some of these results are doubtful; see the notes after them.", "structure": {"cell": {"a": 7.366, "c": 3.073}, "sites": [["Mg", "2a", 0, 0, 0], ["Ag", "4h", 0.1746, 0.6746, 0.5], ["Zn", "4g", 0.3766, 0.8766, 0]], "relaxed_in": "r²SCAN", "starting_structure": "a calculated one from the Alexandria database"}, "values": {"filled_shells": {"Ag 4d": {"electrons_per_atom": 9.9, "centre_eV": -5.53, "lower_mark_eV": -6.9, "upper_mark_eV": -4.7}, "Zn 3d": {"electrons_per_atom": 10.0, "centre_eV": -7.94, "lower_mark_eV": -8.3, "upper_mark_eV": -7.1}}, "states_at_the_fermi_level_per_eV_per_atom": 0.2, "mean_states_per_eV_per_atom_in_ranges_from_the_fermi_level": {"−1.5 to 0 eV": 0.27, "−0.3 to 0 eV": 0.18, "0 to 0.3 eV": 0.21, "0 to 1.5 eV": 0.24}, "shares_at_the_fermi_level_percent": {"Ag 4d": 5, "Zn 3d": 1, "the rest": 94}, "states_at_the_fermi_level_per_eV_per_atom_of_its_element": {"Ag 4d": 0.026, "Zn 3d": 0.003}}, "ground_state": {"method": "r²SCAN", "program": "our DFT code", "energy_above_hull_meV_per_atom": 47, "magnetic_order": "none"}, "notes_on_the_results": {"notes": ["Within 1.5 eV of the Fermi level the density of states, per eV and atom and averaged over about 0.1 eV, is highest (0.35) at +1.35 eV. Within 1.5 eV of the Fermi level it is lowest (0.17) at +0.60 eV.", "The rest of the states lies in shells that aren't named, such as most elements' outer s, or in no orbital, as between the atoms. At the Fermi level it is so large that the named shells are a poor description. Most metals' empty p shells aren't projected on, so their neighbours' counts and shares take in part of that weight."]}, "run_times": {"this_property": ["Our DFT code, r²SCAN single point with density of states (10 atoms, 300 k-points, 1,701-point k-mesh for the density of states): 10 s on 16 vCPUs (AMD EPYC)."]}}